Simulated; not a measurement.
{"material": "amorphous Be₀.₅Si₀.₅O₁.₀₉N₀.₂₇ on monolayer MoS₂", "family": "amorphous insulators on monolayer channels", "design": {"channel": "MoS2", "host": "Be", "guest": "Si", "share": 0.5, "nitrogen": 0.2}, "what": "one periodic stack of amorphous Be₀.₅Si₀.₅O₁.₀₉N₀.₂₇ and monolayer MoS₂, with two interfaces", "formula": "Be31Mo12H8N18O70S24Si31", "method": "A stack is periodic, with one perfect trigonal prismatic sheet of 12 formula units between the two faces of a film of the insulator. The film was melted and quenched alone by the learned potential PET-MAD, with every mass set to 25 u, and four hydrogens on each face, which extra anions balance (two H₂O in an oxide). Restraints kept it within 21 Å, the anions apart, and each hydrogen on an anion near its face. That potential, with D3's dispersion, laid the sheet on the film and set the stack's height. Then r²SCAN+rVV10 relaxed its atoms for up to about eight steps at Γ, and r²SCAN at one other k-point lined up the sheet and the film's middle by the potentials at their atoms. The insulator's edges are medians over 6 cells of the glass alone, which PET-MAD quenched and r²SCAN relaxed. They are from PBE0 with 1/ε∞ of exact exchange, in one snapshot of PET-MAD's zero-point and 300 K vibrations. The sheet is cut from the 2H crystal, as r²SCAN+rVV10 relaxes that. Its edges are the free sheet's in HSE06, each moved as spin–orbit coupling moves r²SCAN's. The code is our DFT code, but for the crystal, the spin–orbit shifts and the glass's ε∞, which are VASP's.", "check_against_measurements": {"summary": "This method failed its check, against 20 barriers for holes by photoemission on MoS₂ and WS₂ of one or more layers. A change of insulator was 1.31 eV off (root mean square), where 0.5 was allowed and predicting no change gives 1.28. The values were 1.0 eV off, and the worst, one each of TiO₂ and ZnO, 2.5 eV. Three changes of channel on silica were 0.95 eV off, against 0.57. Six conduction edges by internal photoemission were from 0.4 eV too low to 1.4 eV too high. These figures are from before hydrogen was tethered to the anions in the melt. The channel's gap, which the barrier for electrons subtracts, is unchecked, as are the density, the permittivity and the bonds.", "properties": {}}, "caveats": ["The barriers rest on the dipoles of the film's faces, which the potential and the assumed amount of hydrogen set, and the standard errors leave that out. The potential feels no long-range field, and nothing keeps a film unpolarised. So a stack's barriers are for the film's middle, between faces whose own can differ by 2 eV. An insulator that is grown on a sheet may meet it quite differently, and its screening of the sheet's gap isn't included.", "A stack has a gap if r²SCAN gives it over 0.3 eV at its one k-point. The others are averaged in, and the mean is unsound if they are the majority.", "By our own rule, a cell is partly crystallised if its cations' strongest Bragg peak is over half a perfect crystal's. Glassy ones have 0.15 to 0.4 of it, and some lie between.", "The hybrid's gaps of these glasses can miss those of real films by about 2 eV either way. Silica's is 9.9 eV against a measured 8.9 (Afanas'ev and Stesmans, 2000).", "The quick quench leaves defects in some films, such as molecules of water, or silicon with under four anions."], "against_photoemission": "This very pair wasn't compared. In the check's SiO₂ on monolayer MoS₂, the insulator's conduction edge over the channel's valence edge is 1.41 eV above one group's measured value. In the check's SiO₂ on multilayer MoS₂, the insulator's conduction edge over the channel's valence edge is 0.97 eV above one group's measured value. Nitrogen moves the valence edge, and this design may miss by another amount.", "this_stack": {"electron_barrier_ev": 2.377, "hole_barrier_ev": 2.931, "r2scan_gap_at_one_k_point_ev": 1.802}, "mean_of_all_stacks": {"electron_barrier_ev": 2.766, "hole_barrier_ev": 2.542, "percent_with_a_gap": 87.5}, "partly_crystallised": false, "strongest_bragg_peak_of_the_cations": 0.175, "closest_pair_across_without_hydrogen": {"atoms": "S–Be", "angstrom": 2.75}, "hydrogens_on_no_anion": 0, "oxygens_with_two_or_more_hydrogens": 1, "silicons_with_under_four_anions": 1, "quench_ps": 15.0, "structure_from_learned_potential": {"lattice_angstrom": [[11.0, 0.0, 0.0], [-5.5, 9.526, 0.0], [0.0, 0.0, 27.881]], "sites_fractional": [["Mo", 0.1616, 0.6879, 0.0506], ["S", 0.8268, 0.3546, 0.9953], ["S", 0.8283, 0.3546, 0.1062], ["Mo", 0.3281, 0.0206, 0.0501], ["S", 0.9947, 0.6873, 0.9948], ["S", 0.9952, 0.6884, 0.1064], ["Mo", 0.1607, 0.1882, 0.0497], ["S", 0.8285, 0.8546, 0.9948], ["S", 0.8287, 0.855, 0.1061], ["Mo", 0.3285, 0.523, 0.0497], ["S", 0.9937, 0.1877, 0.9942], ["S", 0.9954, 0.1886, 0.1061], ["Mo", 0.4958, 0.855, 0.0504], ["S", 0.1618, 0.5227, 0.9952], ["S", 0.1619, 0.5215, 0.106], ["Mo", 0.4946, 0.3555, 0.0499], ["S", 0.1609, 0.0201, 0.9943], ["S", 0.1616, 0.0219, 0.1057], ["Mo", 0.6616, 0.6882, 0.0505], ["S", 0.328, 0.3555, 0.9939], ["S", 0.3271, 0.3573, 0.1046], ["Mo", 0.8286, 0.0217, 0.0504], ["S", 0.4966, 0.6895, 0.9944], ["S", 0.4948, 0.6882, 0.106], ["Mo", 0.6617, 0.1875, 0.0504], ["S", 0.3287, 0.854, 0.9946], ["S", 0.3288, 0.855, 0.1061], ["Mo", 0.8278, 0.5213, 0.0507], ["S", 0.4955, 0.1879, 0.9944], ["S", 0.4945, 0.1884, 0.1055], ["Mo", 0.9947, 0.8539, 0.0504], ["S", 0.6623, 0.5223, 0.9945], ["S", 0.6604, 0.5213, 0.1063], ["Mo", 0.9948, 0.3546, 0.0502], ["S", 0.6625, 0.0216, 0.9947], ["S", 0.6622, 0.0216, 0.1062], ["Be", 0.5475, 0.3337, 0.5807], ["O", 0.6402, 0.2156, 0.4051], ["Si", 0.1408, 0.111, 0.3223], ["O", 0.5288, 0.7621, 0.432], ["O", 0.281, 0.5135, 0.6036], ["Be", 0.5664, 0.4419, 0.6676], ["O", 0.332, 0.2839, 0.7548], ["O", 0.8187, 0.7266, 0.3626], ["O", 0.5567, 0.1845, 0.2259], ["Si", 0.9224, 0.2564, 0.8593], ["N", 0.3958, 0.1093, 0.676], ["Be", 0.167, 0.2998, 0.3854], ["O", 0.2956, 0.5417, 0.3166], ["Be", 0.0423, 0.008, 0.6907], ["O", 0.816, 0.8796, 0.4318], ["N", 0.5441, 0.2738, 0.8058], ["O", 0.2211, 0.2016, 0.5163], ["Si", 0.7784, 0.1827, 0.7129], ["O", 0.8099, 0.7929, 0.5776], ["Si", 0.1676, 0.5283, 0.3496], ["Be", 0.8147, 0.7117, 0.6873], ["O", 0.0448, 0.2884, 0.5629], ["Si", 0.9668, 0.0531, 0.8006], ["O", 0.6043, 0.2952, 0.5318], ["Si", 0.6532, 0.3092, 0.264], ["Be", 0.7101, 0.4588, 0.5263], ["O", 0.5609, 0.7026, 0.5834], ["Si", 0.6173, 0.153, 0.5314], ["O", 0.5676, 0.5269, 0.772], ["N", 0.8309, 0.4526, 0.788], ["Si", 0.281, 0.2747, 0.2413], ["N", 0.7256, 0.0391, 0.4337], ["Be", 0.4032, 0.6333, 0.5691], ["O", 0.0488, 0.4176, 0.3082], ["O", 0.183, 0.3436, 0.2379], ["O", 0.581, 0.6123, 0.3052], ["O", 0.1996, 0.2172, 0.4235], ["O", 0.7437, 0.4668, 0.3688], ["Si", 0.4482, 0.7944, 0.6948], ["Be", 0.1811, 0.7539, 0.7348], ["N", 0.9867, 0.3912, 0.8971], ["O", 0.1561, 0.6524, 0.3722], ["Be", 0.1735, 0.3846, 0.2887], ["N", 0.1746, 0.3761, 0.6994], ["Si", 0.6648, 0.6385, 0.5948], ["Si", 0.8112, 0.6102, 0.3998], ["O", 0.1702, 0.8974, 0.7381], ["O", 0.887, 0.1329, 0.2764], ["N", 0.7607, 0.2403, 0.8556], ["O", 0.3195, 0.0639, 0.4416], ["O", 0.4649, 0.3054, 0.3928], ["O", 0.5085, 0.0376, 0.4921], ["Be", 0.5616, 0.229, 0.6742], ["Si", 0.6628, 0.8811, 0.4045], ["Si", 0.3145, 0.4746, 0.6614], ["N", 0.0608, 0.0831, 0.7459], ["O", 0.5854, 0.354, 0.7142], ["N", 0.401, 0.3848, 0.657], ["O", 0.5749, 0.2537, 0.3161], ["Si", 0.3438, 0.9715, 0.481], ["O", 0.2653, 0.8088, 0.4616], ["O", 0.1741, 0.2743, 0.3322], ["O", 0.8221, 0.7984, 0.2724], ["Si", 0.7051, 0.2813, 0.8048], ["Si", 0.3138, 0.1684, 0.404], ["Be", 0.7752, 0.5045, 0.6502], ["O", 0.6759, 0.1541, 0.6658], ["O", 0.1888, 0.1183, 0.2673], ["Be", 0.2713, 0.6822, 0.4862], ["Si", 0.7785, 0.1984, 0.4097], ["O", 0.2468, 0.0836, 0.3552], ["O", 0.7765, 0.1987, 0.5234], ["O", 0.3508, 0.2504, 0.1945], ["Si", 0.8457, 0.0463, 0.3291], ["N", 0.0078, 0.1912, 0.833], ["Si", 0.5057, 0.3628, 0.7628], ["O", 0.0188, 0.936, 0.8159], ["Be", 0.0507, 0.4289, 0.4349], ["Si", 0.6271, 0.0273, 0.6231], ["Si", 0.9683, 0.5944, 0.5781], ["Si", 0.8911, 0.2733, 0.3002], ["Si", 0.9188, 0.5068, 0.7352], ["O", 0.1198, 0.5606, 0.4672], ["O", 0.8999, 0.3301, 0.4386], ["O", 0.7338, 0.5824, 0.4514], ["N", 0.0758, 0.0269, 0.5796], ["O", 0.9062, 0.3482, 0.7107], ["Be", 0.876, 0.6266, 0.4748], ["Be", 0.4236, 0.5269, 0.305], ["O", 0.8818, 0.4911, 0.6191], ["Si", 0.6057, 0.3112, 0.3705], ["Si", 0.7335, 0.9046, 0.7406], ["O", 0.2682, 0.9813, 0.5294], ["Be", 0.5334, 0.7715, 0.4876], ["O", 0.8531, 0.5822, 0.7022], ["Si", 0.9718, 0.8678, 0.6025], ["O", 0.9707, 0.672, 0.4264], ["Be", 0.0869, 0.4483, 0.7164], ["N", 0.6946, 0.6036, 0.6493], ["O", 0.6942, 0.1739, 0.7606], ["O", 0.5682, 0.846, 0.7358], ["N", 0.8858, 0.5534, 0.5221], ["O", 0.335, 0.8365, 0.7136], ["Be", 0.1221, 0.1723, 0.4746], ["O", 0.029, 0.7588, 0.5913], ["Be", 0.838, 0.388, 0.891], ["Be", 0.0604, 0.1529, 0.5501], ["O", 0.8071, 0.5052, 0.8818], ["O", 0.5065, 0.8824, 0.6458], ["Be", 0.0146, 0.527, 0.5093], ["Be", 0.9171, 0.2137, 0.5284], ["Si", 0.8726, 0.582, 0.8319], ["Be", 0.131, 0.4401, 0.579], ["O", 0.3961, 0.6328, 0.6833], ["Be", 0.3146, 0.9727, 0.7073], ["O", 0.9499, 0.8702, 0.6614], ["Si", 0.2342, 0.0944, 0.5536], ["O", 0.672, 0.4578, 0.2507], ["N", 0.9761, 0.0092, 0.342], ["O", 0.7954, 0.9545, 0.7937], ["O", 0.0896, 0.5527, 0.5599], ["O", 0.1751, 0.144, 0.67], ["O", 0.4087, 0.3919, 0.2769], ["Be", 0.5729, 0.4922, 0.2736], ["O", 0.6114, 0.3446, 0.6318], ["Be", 0.7137, 0.7438, 0.3215], ["O", 0.8079, 0.3255, 0.2678], ["O", 0.8108, 0.0532, 0.7086], ["Be", 0.1071, 0.9651, 0.7682], ["N", 0.9639, 0.1131, 0.4962], ["Si", 0.3401, 0.2077, 0.6494], ["Be", 0.7097, 0.6549, 0.7743], ["Be", 0.1254, 0.6902, 0.4236], ["O", 0.0443, 0.6858, 0.8341], ["O", 0.7424, 0.9965, 0.6003], ["Be", 0.7026, 0.8662, 0.5688], ["O", 0.1509, 0.4259, 0.3961], ["Si", 0.1934, 0.2423, 0.7221], ["N", 0.0935, 0.589, 0.7336], ["O", 0.389, 0.6853, 0.5169], ["O", 0.8233, 0.6907, 0.8129], ["O", 0.3644, 0.2042, 0.5889], ["N", 0.8381, 0.1896, 0.3539], ["Si", 0.8116, 0.9892, 0.4739], ["N", 0.7049, 0.886, 0.3461], ["O", 0.6858, 0.8774, 0.511], ["O", 0.6224, 0.5058, 0.5585], ["Be", 0.8773, 0.8817, 0.3788], ["O", 0.7649, 0.7759, 0.7306], ["O", 0.5573, 0.0777, 0.5826], ["H", 0.6043, 0.1747, 0.1984], ["H", 0.7923, 0.8032, 0.2403], ["H", 0.4148, 0.2149, 0.2005], ["H", 0.9132, 0.8807, 0.2784], ["H", 0.0802, 0.4409, 0.9135], ["H", 0.4901, 0.2464, 0.8369], ["H", 0.0926, 0.6384, 0.8452], ["H", 0.9353, 0.8303, 0.8189]]}, "structure_after_r2scan": {"lattice_angstrom": [[11.0, 0.0, 0.0], [-5.5, 9.526, 0.0], [0.0, 0.0, 27.881]], "sites_fractional": [["Mo", 0.1468, 0.7119, 0.0464], ["S", 0.8136, 0.3775, 0.99], ["S", 0.8133, 0.3778, 0.1018], ["Mo", 0.3135, 0.0447, 0.0458], ["S", 0.9804, 0.7115, 0.9899], ["S", 0.9795, 0.7112, 0.1021], ["Mo", 0.1469, 0.2114, 0.0461], ["S", 0.8139, 0.8783, 0.9901], ["S", 0.8138, 0.8777, 0.1022], ["Mo", 0.314, 0.5455, 0.0459], ["S", 0.9801, 0.2107, 0.9903], ["S", 0.9807, 0.2116, 0.1023], ["Mo", 0.4803, 0.8782, 0.0461], ["S", 0.1475, 0.5461, 0.9908], ["S", 0.1471, 0.5447, 0.1022], ["Mo", 0.4804, 0.3785, 0.0457], ["S", 0.1467, 0.0447, 0.9899], ["S", 0.147, 0.0447, 0.102], ["Mo", 0.6471, 0.7112, 0.046], ["S", 0.3133, 0.3783, 0.9897], ["S", 0.3137, 0.3796, 0.1013], ["Mo", 0.8139, 0.0448, 0.0464], ["S", 0.4809, 0.712, 0.99], ["S", 0.4805, 0.7114, 0.102], ["Mo", 0.6469, 0.2109, 0.0457], ["S", 0.3134, 0.8778, 0.9901], ["S", 0.3138, 0.8787, 0.1022], ["Mo", 0.8133, 0.5447, 0.0458], ["S", 0.4802, 0.2114, 0.9896], ["S", 0.481, 0.2115, 0.1012], ["Mo", 0.9804, 0.8781, 0.046], ["S", 0.6472, 0.545, 0.9897], ["S", 0.6466, 0.5443, 0.102], ["Mo", 0.9805, 0.3777, 0.0461], ["S", 0.6473, 0.0442, 0.99], ["S", 0.6468, 0.0451, 0.1022], ["Be", 0.5484, 0.3251, 0.5829], ["O", 0.6411, 0.2079, 0.4038], ["Si", 0.1474, 0.1098, 0.3214], ["O", 0.5369, 0.7567, 0.4318], ["O", 0.2845, 0.5086, 0.6044], ["Be", 0.5681, 0.4345, 0.6688], ["O", 0.3336, 0.2772, 0.7556], ["O", 0.8272, 0.7246, 0.3637], ["O", 0.5628, 0.1987, 0.2246], ["Si", 0.9266, 0.2537, 0.8589], ["N", 0.3983, 0.1014, 0.6768], ["Be", 0.1705, 0.2956, 0.3861], ["O", 0.2982, 0.5389, 0.318], ["Be", 0.0453, 0.9998, 0.6921], ["O", 0.8248, 0.8796, 0.4315], ["N", 0.5445, 0.2662, 0.8072], ["O", 0.2242, 0.1963, 0.5177], ["Si", 0.7803, 0.1757, 0.7145], ["O", 0.8133, 0.7861, 0.5786], ["Si", 0.1702, 0.5253, 0.351], ["Be", 0.8159, 0.7028, 0.6892], ["O", 0.0472, 0.2822, 0.5648], ["Si", 0.9687, 0.0469, 0.8019], ["O", 0.6071, 0.2873, 0.5338], ["Si", 0.6601, 0.3153, 0.2646], ["Be", 0.7138, 0.4506, 0.5297], ["O", 0.5648, 0.6969, 0.5839], ["Si", 0.6199, 0.1451, 0.5328], ["O", 0.5685, 0.5204, 0.7729], ["N", 0.8324, 0.4457, 0.7897], ["Si", 0.2844, 0.2776, 0.2402], ["N", 0.73, 0.0346, 0.434], ["Be", 0.407, 0.6278, 0.5701], ["O", 0.0514, 0.4155, 0.3096], ["O", 0.1839, 0.3434, 0.239], ["O", 0.5827, 0.6058, 0.3103], ["O", 0.2022, 0.2119, 0.4243], ["O", 0.7485, 0.4634, 0.3709], ["Si", 0.4512, 0.7868, 0.6967], ["Be", 0.183, 0.7474, 0.7356], ["N", 0.9935, 0.3898, 0.8958], ["O", 0.1595, 0.6495, 0.3738], ["Be", 0.1758, 0.3822, 0.29], ["N", 0.1762, 0.369, 0.7002], ["Si", 0.6678, 0.6321, 0.5962], ["Si", 0.8155, 0.6079, 0.4015], ["O", 0.1716, 0.8906, 0.7389], ["O", 0.8925, 0.1324, 0.2765], ["N", 0.7642, 0.2348, 0.8566], ["O", 0.3208, 0.0562, 0.4413], ["O", 0.4687, 0.3022, 0.3946], ["O", 0.5112, 0.0328, 0.4927], ["Be", 0.5639, 0.2224, 0.6757], ["Si", 0.6701, 0.8775, 0.4043], ["Si", 0.3167, 0.467, 0.6626], ["N", 0.0616, 0.0751, 0.7473], ["O", 0.5868, 0.3467, 0.7155], ["N", 0.4028, 0.3773, 0.6572], ["O", 0.5777, 0.2579, 0.316], ["Si", 0.3466, 0.9663, 0.4815], ["O", 0.269, 0.8028, 0.4625], ["O", 0.1786, 0.2719, 0.3329], ["O", 0.8186, 0.7923, 0.2719], ["Si", 0.7055, 0.2742, 0.8061], ["Si", 0.3171, 0.1642, 0.4046], ["Be", 0.7769, 0.4961, 0.6516], ["O", 0.6804, 0.1476, 0.6666], ["O", 0.1994, 0.1214, 0.2666], ["Be", 0.2746, 0.6755, 0.4875], ["Si", 0.7809, 0.1931, 0.4099], ["O", 0.2529, 0.0829, 0.355], ["O", 0.7786, 0.1905, 0.5236], ["O", 0.3521, 0.262, 0.1913], ["Si", 0.8505, 0.0425, 0.3284], ["N", 0.0124, 0.1875, 0.8334], ["Si", 0.5073, 0.356, 0.7642], ["O", 0.0212, 0.9305, 0.8179], ["Be", 0.0525, 0.4242, 0.4358], ["Si", 0.6319, 0.0203, 0.6246], ["Si", 0.9713, 0.5888, 0.5795], ["Si", 0.8941, 0.2704, 0.3011], ["Si", 0.9214, 0.5007, 0.737], ["O", 0.1226, 0.554, 0.4688], ["O", 0.9006, 0.3274, 0.4385], ["O", 0.7366, 0.5812, 0.4525], ["N", 0.0783, 0.0201, 0.5803], ["O", 0.908, 0.341, 0.7125], ["Be", 0.8768, 0.621, 0.4766], ["Be", 0.4257, 0.5243, 0.3065], ["O", 0.8844, 0.4841, 0.6202], ["Si", 0.6089, 0.3088, 0.3713], ["Si", 0.7353, 0.8974, 0.7426], ["O", 0.2697, 0.9754, 0.5295], ["Be", 0.5389, 0.7636, 0.4876], ["O", 0.8552, 0.575, 0.7035], ["Si", 0.9745, 0.8615, 0.6038], ["O", 0.9744, 0.6681, 0.4286], ["Be", 0.0885, 0.4412, 0.7174], ["N", 0.6964, 0.5962, 0.6506], ["O", 0.6942, 0.1668, 0.7616], ["O", 0.5695, 0.8379, 0.7383], ["N", 0.8882, 0.5471, 0.5236], ["O", 0.337, 0.8288, 0.7144], ["Be", 0.1263, 0.1679, 0.4758], ["O", 0.0331, 0.7535, 0.5926], ["Be", 0.8425, 0.3844, 0.892], ["Be", 0.0642, 0.1476, 0.5517], ["O", 0.8098, 0.5006, 0.8834], ["O", 0.5133, 0.8754, 0.6478], ["Be", 0.0169, 0.52, 0.5107], ["Be", 0.9188, 0.2056, 0.5308], ["Si", 0.8741, 0.5762, 0.8333], ["Be", 0.1338, 0.4348, 0.5809], ["O", 0.3991, 0.6256, 0.6845], ["Be", 0.3164, 0.965, 0.7083], ["O", 0.9522, 0.8632, 0.6625], ["Si", 0.2373, 0.0884, 0.5549], ["O", 0.6849, 0.4686, 0.254], ["N", 0.9819, 0.0051, 0.3403], ["O", 0.7974, 0.948, 0.7957], ["O", 0.0929, 0.5476, 0.561], ["O", 0.1766, 0.137, 0.6715], ["O", 0.4132, 0.3939, 0.2759], ["Be", 0.5761, 0.4915, 0.2764], ["O", 0.615, 0.3374, 0.6332], ["Be", 0.7181, 0.7405, 0.3229], ["O", 0.8113, 0.3245, 0.2693], ["O", 0.8115, 0.0451, 0.7103], ["Be", 0.1102, 0.9584, 0.7701], ["N", 0.9681, 0.1081, 0.4973], ["Si", 0.341, 0.1995, 0.6511], ["Be", 0.7106, 0.6483, 0.776], ["Be", 0.1288, 0.6872, 0.4252], ["O", 0.0463, 0.6801, 0.8346], ["O", 0.7471, 0.9906, 0.6009], ["Be", 0.7066, 0.8597, 0.5694], ["O", 0.1518, 0.4202, 0.397], ["Si", 0.1938, 0.2351, 0.7238], ["N", 0.096, 0.5823, 0.7343], ["O", 0.3944, 0.6794, 0.5171], ["O", 0.8239, 0.6842, 0.8143], ["O", 0.3674, 0.1962, 0.5902], ["N", 0.8419, 0.1844, 0.3542], ["Si", 0.8159, 0.9855, 0.4747], ["N", 0.7107, 0.8829, 0.3457], ["O", 0.6906, 0.8711, 0.5113], ["O", 0.6251, 0.4987, 0.5601], ["Be", 0.8903, 0.8807, 0.3794], ["O", 0.7674, 0.7693, 0.7321], ["O", 0.5598, 0.0674, 0.5836], ["H", 0.609, 0.1791, 0.1989], ["H", 0.8165, 0.7226, 0.2501], ["H", 0.4186, 0.2288, 0.1949], ["H", 0.9159, 0.8602, 0.2787], ["H", 0.0915, 0.4441, 0.9088], ["H", 0.4899, 0.2375, 0.8382], ["H", 0.0949, 0.6323, 0.845], ["H", 0.9384, 0.8256, 0.821]]}, "definitions": "The barrier for holes is the channel's valence edge less the insulator's, and that for electrons is the insulator's conduction edge less the channel's. By our own rule, the glass's valence edge passes over one filled level for every 20 anions, which in oxides usually puts it 0.2 to 0.7 eV under the highest, and with nitrogen can put it further. Its conduction edge passes over up to as many empty levels that are spread over fewer than ten atoms.", "run_times": ["r²SCAN and HSE06 on the channel in our DFT code, 2 runs (3 to 12 atoms): 8 to 30 s each on 16 vCPUs (AMD EPYC, Intel Xeon).", "melt, quench and vibrations of the glass with PET-MAD, 6 runs (132 atoms): 3,693 to 4,147 s each on 4 vCPUs (AMD EPYC).", "r²SCAN relaxation of the glass in our DFT code, 6 runs (132 atoms): 195 to 330 s each on 16 vCPUs (AMD EPYC, Intel Xeon).", "levels of the glass in our DFT code, once with HSE06 and twice with dielectric-dependent PBE0, 6 runs (132 atoms): 140 to 276 s each on 16 vCPUs (AMD EPYC, Intel Xeon).", "melt and quench of the film with PET-MAD, 16 runs (158 atoms): 1,900 to 3,773 s each on 4 vCPUs (AMD EPYC, Intel Xeon).", "relaxation of the sheet on the film with PET-MAD and D3, 16 runs (194 atoms): 597 to 996 s each on 4 vCPUs (AMD EPYC).", "r²SCAN+rVV10 relaxation of the stack in our DFT code, 16 runs (194 atoms): 61 to 322 s each on 16 vCPUs (AMD EPYC, Intel Xeon)."]}